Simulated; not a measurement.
{"formula": "BaMgF4", "space_group": "Cmc2_1", "property": "the electronic and static permittivities, Born charges and optical vibrations at Γ", "method": {"name": "the dielectric response, starting from the crystal as relaxed in r²SCAN+D3", "program": "our DFT code", "run_in": "r²SCAN+D3", "as_run": ["Our DFT code calculated the response to a field and the vibrations at Γ by perturbation theory in r²SCAN+D3, for the relaxed crystal."], "by_quantity": ["birefringence: r²SCAN+D3, of the electrons alone, at long wavelengths; in size", "refractive index: r²SCAN+D3, of the electrons alone, at long wavelengths"], "in_general": "Perturbation theory gives the electronic permittivity and, except in most magnets, the Born charges. Where it can't take the ground state's functional, another stands in. Harmonic vibrations give the ions' part. Against measurements, r²SCAN's electronic permittivity was typically 5% off (HSE06's 2%), at worst 31% high or 66% low, and the top frequency 3%. Across 120 crystals, r²SCAN's static permittivity was typically 4% off below 20, and 21% above. Our DFT code gives the electrons' response and force constants. A repeat uses VASP. Our own scripts take slopes where runs give only forces or Berry phases, impose symmetry and sum rules, find the modes, and apply Gonze and Lee's formulas."}, "notes": ["Our DFT code calculated the response to a field and the vibrations at Γ by perturbation theory in r²SCAN+D3, for the relaxed crystal."], "structure": {"cell": {"a": 4.117, "b": 14.371, "c": 5.792}, "sites": [["Ba", "4a", 0, 0.147, 0], ["Mg", "4a", 0, 0.4133, 0.0346], ["F", "4a", 0, 0.0792, 0.5417], ["F", "4a", 0, 0.3035, 0.2346], ["F", "4a", 0, 0.3313, 0.7709], ["F", "4a", 0, 0.4763, 0.3421]], "relaxed_in": "r²SCAN+D3", "starting_structure": "a measured one from the Crystallography Open Database"}, "values": {"electronic_permittivity": 2.24, "static_permittivity": 10.1, "refractive_index": 1.497, "birefringence": 0.027, "lowest_optical_vibration_at_Γ_in_cm⁻¹": 59, "highest_vibration_at_Γ_without_the_longitudinal_shift_in_cm⁻¹": 525, "highest_vibration_at_Γ_with_the_longitudinal_shift_in_cm⁻¹": 579}, "notes_on_the_results": {"notes": ["Electronic permittivity ε∞, with the ions held: 2.27 along a, 2.19 along b and 2.25 along c, with a mean of 2.24. Well below the gap and above the vibrations, the mean gives a refractive index of 1.497, and the birefringence is 0.027.", "Born charges in e, as means over directions: Ba +2.63 (principal values +2.34, +2.71 and +2.84), Mg +2.01, F1 −1.13 (principal values −1.28, −1.18 and −0.93), F2 −1.20 (principal values −1.41, −1.21 and −0.99), F3 −1.19 (principal values −1.30, −1.28 and −1.00), F4 −1.11. For a shift and a field along c they are +2.63, +2.07, −1.16, −1.18, −1.27 and −1.09.", "Static permittivity, with the ions free and the cell held: 7.95 along a, 14.2 along b and 8.26 along c, with a mean of 10.1. Of the 7.89 that the ions add to the mean, 2.79 comes from the vibration at 59 cm⁻¹ (kinetic energy 59% Ba and 36% F), 0.75 from that at 160 cm⁻¹ (66% F and 25% Ba) and 0.74 from that at 262 cm⁻¹ (54% Mg and 46% F). The polar vibrations' mean frequency, weighted by what each adds and taken over inverse squares, is 86 cm⁻¹.", "Optical vibrations at Γ, without the longitudinal shift, run from 59 to 525 cm⁻¹, and number 33. The lowest one's kinetic energy is 59% Ba and 36% F, and the highest one's 67% F and 33% Mg. With the field that a long polar wave brings, the highest frequency in any direction is 579 cm⁻¹, and that vibration's kinetic energy is 52% Mg and 48% F."]}, "run_times": {"this_calculation": ["Our DFT code, r²SCAN+D3 DFPT Γ-point phonons, permittivity and Born charges with their ground state (12 atoms, 48 k-points): 80 s on 16 vCPUs (AMD EPYC)."]}}